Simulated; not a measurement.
{"material": "amorphous MgAl₂O₄", "defect": "Nb in place of Al", "method": "These results are calculated by density functional theory, in the hybrid HSE06 unless a key names another functional. The film is modelled by 6 periodic cells, with no surface, which were chosen from 8 for a low energy and a wide gap. First the learned potential PET-MAD-S 1.6 quenched them from the melt at about 60 K/ps, with springs to keep hot anions from pairing. r²SCAN then aged each by keeping whichever of over 100 local disturbances lowered it, and r²SCAN+rVV10 relaxed it to zero stress. Plain r²SCAN then relaxed its atoms once more. Each site is a random Al atom of a cell. The film only relaxes about the defect, and isn't melted or annealed with it, so an impurity that was there during growth may be bonded otherwise. Our plane-wave PAW DFT code relaxed each charge at fixed volume and spin, first in r²SCAN (500 eV) from distorted starts and from the neighbouring charges' structures, and then in HSE06 (450 eV) from the best of those, at the k-point (¼, ¼, ¼), with Γ too for the band edges. Spin–orbit coupling and zero-point motion are left out. Charged cells have Kumagai and Oba's correction, and vertical levels that of Gake et al., both in our own code, with the film's dielectric constants from perturbation theory in r²SCAN, at Γ in one to three of its cells.", "known_error": "In our tests, mostly on vacancies, H and main-group guests in oxides and nitrides, a site's thermodynamic level in HSE06 moved by 0.05 eV in VASP at the same structures (root mean square), by 0.2 in a cell four times as large, and by 0.2 with 60% more starts, which moved a mean of six sites by 0.1. Most hardly moved, and a few by 1 eV or more. Those starts moved HSE06's vertical levels by 0.4 eV, and formation energies in both HSE06 and r²SCAN by 0.2, apart from two sites in Si₃N₄. Where we compared them, HSE06's gaps of such cells lay from about 1.5 eV under measured ones (SiO₂ and AlN) to about 1 over (Nb₂O₅), so whether a level near an edge is in a real film's gap isn't settled.", "check_against_measurements": "In HSE06, eleven vertical levels in amorphous oxides were 0.9 eV from measured absorption, photoemission and detrapping energies (root mean square), which misses our bar of 0.6, though an absorption also has the attraction that these leave out. The error in a change was 1.2 eV, against 2.1 for predicting none. HSE06's thermodynamic levels in two silicate glasses failed against redox potentials in melts: under 80% of pairs were in order, and changes were worse than predicting none. A melt compensates each charge and these cells don't, and the errors follow the defect's charge, by about 1 eV for each unit.", "definitions": "A level is the Fermi level at which two relaxed charges are equal in energy, whatever barrier lies between them. A vertical level keeps the atoms of its first charge, and has no attraction between electron and hole. Each method's edges are its own highest filled and lowest empty levels of the same cell with nothing added. They can be tail states, and they and the film's own traps can lie on the miscoordinated atoms that a fast quench leaves. U is the level at which a charge gains an electron less that at which it loses one. It is given only at sites where every carrier is on or beside the defect, and the spin on the Nb changes in both steps with no bond between anions made or broken, so its mean needn't be the difference of the mean levels. A carrier counts as spread if under about half of it lies in a sphere of 15 atoms' volume. So small a cell can't hold a shallow, hydrogen-like state. A state with no unpaired electron is spin-restricted. Each method has its own state of each charge, which is the lowest that it found, except that one with a spread carrier has to be 0.7 eV lower to count, and one with a carrier trapped elsewhere 0.5 eV. Charges that weren't tried can be lower, as the film itself can trap further carriers. A bond is any contact within 0.45 Å of the covalent radii's sum that no third atom bridges at over 80°. Formation energies have the Fermi level at the method's own valence edge, and exchange atoms with bcc Nb and fcc Al. They leave out what the glass itself gained, where undoing the defect shows a gain. If the Nb held all the change, its formal valence would be the charge plus 3. An atom's spin or share is that in its Voronoi cell.", "charges_tried": ["+2", "+1", "0", "−1"], "site": "4 of 6", "place_angstrom": [5.8, 3.65, 0.7], "bonds_of_the_Al_that_was_there_in_r2scan": "O at 1.73, O at 1.77, O at 1.77, O at 1.79 Å", "the_host_cells_atoms_by_number_of_bonds_in_r2scan": {"Al": {"4": 17, "5": 12, "6": 1}, "Mg": {"4": 2, "5": 10, "6": 3}, "O": {"3": 31, "4": 28, "5": 1}}, "structure_before_relaxing_made_from_the_r2scan_host": {"lattice_angstrom": [[10.444, 0.222, -0.094], [0.224, 10.214, -0.147], [-0.093, -0.145, 10.696]], "positions_angstrom": {"Al1": [1.56, 7.45, 5.1], "Al2": [9.04, 6.85, 1.68], "Al3": [9.81, 1.46, 1.77], "Al4": [3.2, 3.42, 0.84], "Al5": [8.44, 3.86, 2.87], "Al6": [8.09, 1.88, 8.45], "Al7": [9.81, 1.36, 4.62], "Al8": [7.35, 6.23, 4.12], "Al9": [9.14, 6.56, 6.67], "Al10": [1.12, 4.91, 5.64], "Al11": [6.88, 1.6, 2.47], "Al12": [9.56, 4.02, 7.74], "Al13": [4.34, 8.57, 5.95], "Al14": [4.89, 1.39, 5.29], "Al15": [9.99, 6.61, 9.59], "Al16": [1.63, 2.19, 6.66], "Al17": [0.41, 9.26, 9.66], "Al18": [5.21, 4.76, 3.37], "Al19": [2.48, 5.48, 3.13], "Al20": [4.63, 5.59, 9.39], "Al21": [2.87, 0.14, 8.32], "Al22": [5.43, 0.89, 10.17], "Al23": [9.54, 8.55, 4.09], "Al24": [2.09, 7.3, 8.08], "Al25": [6.61, 6.91, 7.16], "Al26": [8.11, 9.04, 8.88], "Al27": [4.19, 0.54, 2.51], "Al28": [6.11, 6.61, 1.08], "Al29": [0.45, 1.93, 9.69], "Mg30": [7.06, 9.34, 1.25], "Mg31": [1.3, 8.36, 2.09], "Mg32": [10.09, 9.68, 6.64], "Mg33": [7.19, 3.07, 5.45], "Mg34": [5.02, 8.3, 9.54], "Mg35": [2.17, 4.36, 9.06], "Mg36": [2.09, 2.47, 3.36], "Mg37": [4.05, 5.4, 6.24], "Mg38": [6.93, 9.64, 4.4], "Mg39": [0.44, 4.18, 1.06], "Mg40": [4.25, 7.99, 2.67], "Mg41": [4.82, 2.73, 8.03], "Mg42": [2.34, 0.21, 0.55], "Mg43": [2.3, 10.03, 4.06], "Mg44": [2.82, 6.97, 0.18], "O45": [9.09, 5.72, 8.35], "O46": [3.42, 5.05, -0.1], "O47": [1.19, 6.08, 9.14], "O48": [3.03, 9.58, 2.22], "O49": [10.14, 7.71, 5.7], "O50": [7.15, 3.19, 1.75], "O51": [6.05, 5.21, 0.01], "O52": [2.13, 6.29, 6.5], "O53": [0.07, 0.75, 0.32], "O54": [0.87, 3.11, 7.97], "O55": [8.77, 2.72, 4.21], "O56": [1.8, 3.33, 5.32], "O57": [7.84, 7.93, 4.11], "O58": [1.18, 5.92, 4.21], "O59": [5.8, 6.38, 2.85], "O60": [5.37, 2.8, 6.18], "O61": [1.35, 0.5, 9.12], "O62": [10.02, 5.01, 6.24], "O63": [6.7, 9.49, 9.87], "O64": [6.29, 1.48, 4.11], "O65": [3.06, 1.74, 1.6], "O66": [0.76, 8.47, 8.05], "O67": [2.63, 6.87, 2.15], "O68": [5.97, 6.66, 8.73], "O69": [1.65, 8.66, 0.1], "O70": [5.64, 9.43, 2.85], "O71": [3.16, 1.57, 7.33], "O72": [8.26, 0.61, 2.05], "O73": [6.42, 1.73, 8.91], "O74": [8.63, 5.62, 2.92], "O75": [0.89, 8.78, 4.16], "O76": [5.43, 9.94, 5.75], "O77": [9.87, 8.18, 2.36], "O78": [3.94, -0.04, 9.73], "O79": [4.83, 7.7, 0.66], "O80": [3.22, 8.86, 7.28], "O81": [6.76, 4.44, 4.1], "O82": [4.64, 3.85, 2.01], "O83": [7.59, 6.01, 5.95], "O84": [9.02, 10.15, 4.85], "O85": [0.5, 1.07, 3.29], "O86": [0.56, 0.92, 6.05], "O87": [10.03, 6.04, 0.49], "O88": [8.81, 0.24, 8.41], "O89": [9.7, 3.21, 1.79], "O90": [2.01, 4.08, 2.23], "O91": [7.96, 8.05, 7.43], "O92": [8.31, 2.92, 7.04], "O93": [5.66, 0.99, 1.31], "O94": [7.58, 7.48, 1.01], "O95": [4.03, 4.53, 8.05], "O96": [3.52, 1.23, 4.17], "O97": [3.22, 8.22, 4.66], "O98": [5.18, 7.06, 6.16], "O99": [3.52, 7.06, 9.07], "O100": [1.53, 3.05, 10.5], "O101": [9.43, 8.31, 9.82], "O102": [4.6, 2.6, 10.32], "O103": [3.79, 5.1, 4.29], "O104": [9.31, 2.89, 9.31], "Nb105": [5.8, 3.65, 0.7]}}, "gap_in_hse06_ev": 5.07, "gap_in_r2scan_ev": 3.99, "levels": [{"charges": "+2/+1", "above_valence_edge_in_hse06_ev": 3.18, "below_conduction_edge_in_hse06_ev": 1.89, "above_valence_edge_in_r2scan_ev": 2.42}, {"charges": "+1/0", "above_valence_edge_in_hse06_ev": 3.99, "below_conduction_edge_in_hse06_ev": 1.08, "above_valence_edge_in_r2scan_ev": 2.96}, {"charges": "0/−1", "above_valence_edge_in_hse06_ev": 4.25, "below_conduction_edge_in_hse06_ev": 0.82, "above_valence_edge_in_r2scan_ev": 3.47}], "vertical_levels": [{"from_charge": "+2", "to_charge": "+1", "above_valence_edge_in_hse06_ev": 4.55, "below_conduction_edge_in_hse06_ev": 0.52}, {"from_charge": "+1", "to_charge": "+2", "above_valence_edge_in_hse06_ev": 1.59, "below_conduction_edge_in_hse06_ev": 3.48}, {"from_charge": "+1", "to_charge": "0", "above_valence_edge_in_hse06_ev": 5.54, "below_conduction_edge_in_hse06_ev": -0.47, "notes_on_hse06": ["Here it lies within the conduction band."]}, {"from_charge": "0", "to_charge": "+1", "above_valence_edge_in_hse06_ev": 1.06, "below_conduction_edge_in_hse06_ev": 4.01}, {"from_charge": "0", "to_charge": "−1", "above_valence_edge_in_hse06_ev": 5.55, "below_conduction_edge_in_hse06_ev": -0.48, "notes_on_hse06": ["Here it lies within the conduction band."]}, {"from_charge": "−1", "to_charge": "0", "above_valence_edge_in_hse06_ev": 2.93, "below_conduction_edge_in_hse06_ev": 2.14}], "u_by_charge_in_hse06_ev": {"+1": 0.82, "0": 0.26}, "states_in_hse06": [{"charge": "+2", "unpaired_electrons": 0, "lowest_of_the_charges_tried_at_fermi_levels": "below 3.18 eV", "formation_energy_in_r2scan_ev": -2.0, "correction_included_in_hse06_ev": 1.06, "bonds_of_the_added_Nb": "O at 1.79, O at 1.89, O at 1.98, O at 1.99, O at 2.09, O at 2.28 Å", "unpaired_electrons_tried_in_either_method": [0], "starts": {"HSE06": 1, "r²SCAN": 9}, "largest_force_ev_per_angstrom": 0.042, "relaxed_positions_of_atoms_that_moved_over_0.15_angstrom": {"Al2": [9.09, 6.65, 1.78], "Al5": [8.41, 3.74, 3.08], "Al6": [8.17, 1.98, 8.66], "Al11": [6.73, 1.07, 2.6], "Al20": [4.39, 5.67, 9.15], "Al22": [5.51, 0.66, 10.19], "Mg30": [8.37, 9.07, 0.93], "Mg37": [3.93, 5.43, 6.12], "Mg38": [6.94, 9.57, 4.56], "Mg41": [4.47, 2.76, 8.01], "Mg42": [2.19, 0.26, 0.65], "O50": [7.17, 2.86, 2.03], "O51": [6.45, 5.04, 0.27], "O55": [8.87, 2.75, 4.44], "O60": [5.4, 2.62, 6.37], "O64": [6.42, 1.43, 4.31], "O66": [0.62, 8.48, 8.12], "O68": [5.93, 6.45, 8.79], "O70": [5.75, 9.74, 2.83], "O73": [6.74, 1.93, 9.7], "O74": [8.66, 5.52, 3.05], "O78": [4.11, -0.13, 9.5], "O80": [2.98, 8.86, 7.14], "O82": [4.72, 3.81, 1.86], "O92": [8.19, 3.02, 7.26], "O93": [5.54, 1.2, 1.23], "O94": [7.7, 7.3, 0.98], "O95": [3.79, 4.57, 7.89], "O99": [3.48, 7.2, 9.01], "O101": [9.37, 8.42, 9.93], "O102": [4.44, 2.6, 10.13], "O104": [9.39, 2.99, 9.44], "Nb105": [6.1, 3.3, 0.54]}}, {"charge": "+1", "unpaired_electrons": 1, "carriers": "on or beside the defect", "lowest_of_the_charges_tried_at_fermi_levels": "above 3.18 eV and below 3.99 eV", "formation_energy_in_r2scan_ev": 0.42, "correction_included_in_hse06_ev": 0.37, "bonds_of_the_added_Nb": "O at 1.84, O at 2.01, O at 2.02, O at 2.03, O at 2.18, O at 2.44 Å", "atoms_with_most_spin": [{"atom": "Nb105", "spin": 0.78}], "unpaired_electrons_tried_in_either_method": [1], "starts": {"HSE06": 1, "r²SCAN": 11}, "largest_force_ev_per_angstrom": 0.04, "relaxed_positions_of_atoms_that_moved_over_0.15_angstrom": {"Al2": [9.07, 6.7, 1.78], "Al5": [8.5, 3.79, 3.05], "Al6": [8.17, 1.99, 8.66], "Al11": [6.88, 1.43, 2.53], "Al22": [5.45, 0.73, 10.22], "Mg30": [8.28, 9.12, 0.95], "Mg41": [4.57, 2.73, 8.02], "O50": [7.22, 3.09, 2.03], "O55": [8.85, 2.73, 4.41], "O60": [5.44, 2.58, 6.34], "O66": [0.62, 8.43, 8.13], "O73": [6.67, 1.94, 9.56], "O74": [8.67, 5.56, 3.06], "O77": [9.72, 8.24, 2.26], "O80": [3.05, 8.85, 7.21], "O81": [6.72, 4.42, 4.25], "O92": [8.25, 3.02, 7.25], "O93": [5.62, 1.18, 1.29], "O94": [7.67, 7.3, 0.96], "O101": [9.35, 8.44, 9.95], "O102": [4.39, 2.47, 10.12], "O104": [9.4, 3.0, 9.44], "Nb105": [6.03, 3.43, 0.42]}}, {"charge": "0", "unpaired_electrons": 0, "carriers": "on or beside the defect", "lowest_of_the_charges_tried_at_fermi_levels": "above 3.99 eV and below 4.25 eV", "formation_energy_in_r2scan_ev": 3.38, "bonds_of_the_added_Nb": "O at 1.82, O at 1.99, O at 2.03, O at 2.05, O at 2.42, Al at 2.78 Å", "other_minima": [{"uncorrected_energy_over_this_in_hse06_ev": 0.07, "unpaired_electrons": 2}], "unpaired_electrons_tried_in_either_method": [0, 2], "starts": {"HSE06": 2, "r²SCAN": 19}, "largest_force_ev_per_angstrom": 0.009, "relaxed_positions_of_atoms_that_moved_over_0.15_angstrom": {"Al20": [4.7, 5.61, 9.07], "Mg37": [3.98, 5.49, 6.13], "Mg41": [4.97, 2.89, 8.09], "O46": [3.81, 5.01, -0.17], "O47": [1.3, 6.07, 9.25], "O51": [6.18, 4.51, -1.37], "O73": [6.46, 1.72, 9.07], "O95": [3.88, 4.58, 7.85], "O102": [4.38, 2.5, 10.27], "Nb105": [5.9, 3.89, 0.32]}}, {"charge": "−1", "unpaired_electrons": 1, "carriers": "on or beside the defect", "lowest_of_the_charges_tried_at_fermi_levels": "above 4.25 eV", "formation_energy_in_r2scan_ev": 6.85, "correction_included_in_hse06_ev": 0.01, "bonds_of_the_added_Nb": "O at 1.85, O at 2.03, O at 2.06, O at 2.30, O at 2.43, Al at 2.67 Å", "atoms_with_most_spin": [{"atom": "Nb105", "spin": 0.74}], "other_minima": [{"uncorrected_energy_over_this_in_hse06_ev": 0.81, "unpaired_electrons": 3}], "unpaired_electrons_tried_in_either_method": [1, 3], "starts": {"HSE06": 2, "r²SCAN": 18}, "largest_force_ev_per_angstrom": 0.017, "relaxed_positions_of_atoms_that_moved_over_0.15_angstrom": {"Al4": [3.24, 3.29, 0.77], "Al20": [4.68, 5.59, 9.06], "Mg37": [3.99, 5.46, 6.1], "Mg41": [4.97, 2.9, 8.13], "O46": [3.74, 4.99, -0.2], "O51": [6.11, 4.47, -1.42], "O59": [5.77, 6.48, 3.01], "O95": [3.83, 4.58, 7.82], "O102": [4.3, 2.4, 10.16], "Nb105": [5.91, 4.03, 0.37]}}]}